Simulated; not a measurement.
{"formula": "Rb2PbPdF6", "space_group": "Fm-3m", "property": "refractive index and optical absorption", "method": {"name": "r²SCAN by independent particles, moved to HSE06's gap, without excitons, local fields, phonons or spin–orbit coupling", "program": "dft", "known_error": "We have no test on magnets, and in our tests on 54 other crystals with direct gaps over 1.2 eV, it missed the refractive index measured below the gap by 3% on average."}, "notes": ["Spin–orbit coupling, which is left out, may change the gap and this spectrum.", "The onsets share the error of HSE06's gap. In our one test on a magnet of a 4d or 5d metal HSE06's gap was about 2 eV wider than the measured one, and in 44 magnetic insulators of 3d metals it missed by 0.7 eV on average.", "The remaining notes are on the crystal's structure and ground state.", "r²SCAN can choose the wrong magnetic order, or give one to a crystal that really has none."], "caution": "Some of these results are doubtful; see the notes after them.", "values": {"refractive_index_at_long_wavelengths": 1.71, "electronic_permittivity": 2.92, "refractive_index_at_589_nm": 1.78, "abbe_number": 10, "onset_of_direct_absorption_at_1_per_μm_eV": 3.21, "onset_above_band_gap_eV": 0.02, "onset_of_direct_absorption_at_10_per_μm_eV": 3.4, "direct_absorption_at_589_nm_per_μm": 0, "efficiency_of_an_ideal_solar_cell_0.5_μm_thick_by_direct_absorption_percent": 2.7}, "structure": {"cell": {"a": 9.095}, "sites": [["Rb", "8c", 0.25, 0.25, 0.25], ["Pb", "4a", 0, 0, 0], ["Pd", "4b", 0.5, 0.5, 0.5], ["F", "24e", 0.2618, 0, 0]], "relaxed_in": "r²SCAN", "starting_structure": "a calculated one from the Alexandria database"}, "ground_state": {"method": "r²SCAN", "program": "dft", "energy_above_hull_meV_per_atom": 52, "magnetic_order": "antiferromagnetic"}, "notes_on_the_results": {"notes": ["Every transition is moved up by 1.42 eV, which makes the least direct gap 3.21 eV, as in HSE06. That is also its band gap, to within 0.02 eV.", "The transition across r²SCAN's least direct gap is weak: its Kane energy 2|p|²/m is 0.43 eV, as a mean over polarisations. The first transition at that point whose mean Kane energy is 1 eV or more lies 2.70 eV higher.", "Some polarisation reaches 1 per μm at 3.21 eV, and at 3.35 eV all of them do, a spread of 0.13 eV.", "Up to 10 eV, the mean ε₂, smoothed by 0.1 eV, has 7 peaks, of which the lowest in energy and the most prominent are 3.8 at 3.6 eV, 1.9 at 5.1 eV, 2.5 at 7.7 eV and 1.8 at 9.3 eV.", "Sunlight (AM1.5G) offers 1.1 mA/cm² above the band gap of 3.19 eV, of which a film 500 nm thick on a mirror, with no reflection at its front, absorbs 1.0. With only the radiative loss of a perfect absorber with that gap, a film's efficiency would be 2.7%.", "In a magnet one shift for all transitions is crude, and those within an ion's own shell, which colour many such crystals, are missing. Its magnetic order, with its orbitals, has less symmetry than the given structure, and so adds to any difference between polarisations. Domains, or warmth, would average that part out. With Pb, spin–orbit coupling could lower the edge by anything from almost nothing to about 1.2 eV, and no value from this spectrum is corrected for that. If p, d or f levels of Pb form a band edge, spin–orbit coupling mixes them, which can brighten a weak or forbidden transition, though not one that parity forbids, and can shrink the spread between polarisations.", "The order of its spins splits polarisations that the given structure makes alike, so the spread of the onsets is unsure, and the birefringence may owe something to that order.", "The remaining notes are on the crystal's structure and ground state.", "Without a U, the gap in r²SCAN of a compound with moments on an open d shell can be several times too narrow."]}, "run_times": {"this_property": ["HSE06 single point with band energies (20 atoms, 25 k-points, bands at 3 k-points, spin-polarised): 59 s on 16 vCPUs (Intel Xeon).", "r²SCAN single point with independent-particle optics (20 atoms, 108 k-points, 176 bands, k·p interpolation between the k-points, spin-polarised): 55 s on 16 vCPUs (Intel Xeon).", "r²SCAN single point with independent-particle optics (20 atoms, 108 k-points, 1 k-point for the optics, 42 empty bands, spin-polarised): 27 s on 16 vCPUs (Intel Xeon).", "Together these used 38 vCPU-minutes."]}}